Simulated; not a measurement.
{"series": "Core levels of the products of the adsorption of the compounds MF3 on hydroxylated monoclinic HfO₂(001), with 7.6 bridging OH per nm²", "what_changes": "the central atom M", "about": "These values are gathered from the members' own records, and the series may have further members that aren't given here. A pair of members is compared in the methods that have both. The methods disagree on it if two put it in opposite orders, each by more than any stated margin, and it's otherwise too close to tell if one is within that margin. Signs are counted likewise. A percentage is null where the mean size is within the margin. Agreement between methods doesn't show that they're right.", "quantities": [{"quantity": "F 1s binding energy from the clean face's vacuum level, in eV", "methods_and_checks": ["Plane-wave PAW DFT in VASP 6.6.1, as the difference of total energies with and without a core hole, corrected on a surface for the hole's periodic images. Each functional takes the same structure, which r²SCAN+rVV10 in our DFT code relaxed, mostly from a learned potential's proposal. Each element's binding energies are tied to one measured line, so the functionals' agreement on their size shows little, and it's their changes between members that test them. The runs have a frozen core, and on our test molecules r²SCAN's 2p shifts of Al, Si, P and S were on average 6 to 7% larger than all-electron PySCF's, by up to 0.6 eV, and some metals' were off by as large a share or more. A small shift whose initial- and final-state parts nearly cancel can be off by a larger one. A member with unlike atoms of an element gives the sort that its note names. Unless the quantity names an element, that atom can be of another element from one member to the next, as the one that binds comes first. Outside metals each face has its own zero, its vacuum level, so a change of binding energy between faces includes that of their potentials, and spectra wouldn't show it as it stands. Members can differ in their site and coverage, and their own records have the known errors."], "members": [{"member": "NF3", "note": "1s of F, bonded to 2 Hf of the surface; its sort is unchecked against measurements", "r²SCAN": 689.91, "HSE06": 689.87, "PBEsol": 689.88}, {"member": "ClF3", "note": "1s of F, bonded to Hf of the surface; its sort is unchecked against measurements", "r²SCAN": 688.65, "HSE06": 688.59, "PBEsol": 688.7}], "agreement": {"margin": 0.1, "all methods": {"on_each_member's_sign": {"agree": 2, "disagree": 0}, "on_each_pair's_order": {"agree": 1, "disagree": 0}}, "HSE06 against r²SCAN": {"on_each_member's_sign": {"agree": 2, "disagree": 0}, "on_each_pair's_order": {"agree": 1, "disagree": 0}, "mean_difference": -0.05, "mean_absolute_difference_as_percent_of_the_mean_size": 0.0, "mean_absolute_difference_in_changes_between_members_as_percent_of_their_mean_size": 1.6}, "PBEsol against r²SCAN": {"on_each_member's_sign": {"agree": 2, "disagree": 0}, "on_each_pair's_order": {"agree": 1, "disagree": 0}, "mean_difference": 0.01, "mean_absolute_difference_as_percent_of_the_mean_size": 0.0, "mean_absolute_difference_in_changes_between_members_as_percent_of_their_mean_size": 6.3}}}, {"quantity": "shift from the substrate's own line, of a surface atom that the species has changed, in eV", "methods_and_checks": ["Plane-wave PAW DFT in VASP 6.6.1, as the difference of total energies with and without a core hole, corrected on a surface for the hole's periodic images. Each functional takes the same structure, which r²SCAN+rVV10 in our DFT code relaxed, mostly from a learned potential's proposal. Each element's binding energies are tied to one measured line, so the functionals' agreement on their size shows little, and it's their changes between members that test them. The runs have a frozen core, and on our test molecules r²SCAN's 2p shifts of Al, Si, P and S were on average 6 to 7% larger than all-electron PySCF's, by up to 0.6 eV, and some metals' were off by as large a share or more. A small shift whose initial- and final-state parts nearly cancel can be off by a larger one. A member with unlike atoms of an element gives the sort that its note names. Unless the quantity names an element, that atom can be of another element from one member to the next, as the one that binds comes first. Outside metals each face has its own zero, its vacuum level, so a change of binding energy between faces includes that of their potentials, and spectra wouldn't show it as it stands. Members can differ in their site and coverage, and their own records have the known errors."], "members": [{"member": "NF3", "note": "4f7/2 of surface Hf bonded to 6 O, and to F of the species; the mean of 1 at -0.12 and 2 at 0.49 in r²SCAN; its sort is unchecked against measurements", "r²SCAN": 0.29, "HSE06": 0.31, "PBEsol": 0.28}, {"member": "ClF3", "note": "4f7/2 of surface Hf bonded to 6 O, and to F of the species; the mean of 1 at -0.15 and 1 at 0.66 in r²SCAN; its sort is unchecked against measurements", "r²SCAN": 0.26, "HSE06": 0.28, "PBEsol": 0.25}], "agreement": {"margin": 0.1, "all methods": {"on_each_member's_sign": {"agree": 2, "disagree": 0}, "on_each_pair's_order": {"agree": 0, "disagree": 0, "too_close_to_tell": 1}}, "HSE06 against r²SCAN": {"on_each_member's_sign": {"agree": 2, "disagree": 0}, "on_each_pair's_order": {"agree": 0, "disagree": 0, "too_close_to_tell": 1}, "mean_difference": 0.02, "mean_absolute_difference_as_percent_of_the_mean_size": 7.3, "mean_absolute_difference_in_changes_between_members_as_percent_of_their_mean_size": null}, "PBEsol against r²SCAN": {"on_each_member's_sign": {"agree": 2, "disagree": 0}, "on_each_pair's_order": {"agree": 0, "disagree": 0, "too_close_to_tell": 1}, "mean_difference": -0.01, "mean_absolute_difference_as_percent_of_the_mean_size": 3.6, "mean_absolute_difference_in_changes_between_members_as_percent_of_their_mean_size": null}}}]}